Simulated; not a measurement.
{"material": "amorphous Sc₀.₆Tm₀.₄O₁.₀₉N₀.₂₇ on GaN", "family": "amorphous insulators on GaN and silicon carbide", "design": {"channel": "GaN", "host": "Sc", "guest": "Tm", "share": 0.4, "nitrogen": 0.2}, "what": "one periodic stack of amorphous Sc₀.₆Tm₀.₄O₁.₀₉N₀.₂₇ and GaN(0001), with two interfaces", "formula": "Ga120Sc28Tm19H18N135O57", "method": "Quenched from the melt with the learned potential PET-MAD, and partly relaxed in r²SCAN (our DFT code) with the channel's inner planes held. The barriers use this stack's line-up, HSE06 edges for the channel, and dielectric-dependent PBE0 edges for the vibrating glass. The channel is two mirrored halves, whose backs are capped with hydrogen and face each other across a gap.", "check_against_measurements": {"summary": "Barriers for holes were compared with 18 photoemission values from three groups, mostly of simple oxides on GaN. A change of insulator within one group's values was 0.63 eV off, against 1.03 eV for predicting no change, but among the metal oxides alone it was hardly better than predicting no change. Barriers for electrons failed the same check (1.6 eV off, no better than no change), and oxynitrides, the interface's own dipole and the other properties are unchecked.", "properties": {"barrier for holes": {"bar": "missed, with an error in a change of 0.63 eV, where 0.5 was allowed and predicting no change gives 1.03", "least_change_taken_as_resolved": "0.65 eV"}}, "failed": {"barrier for electrons": "an error in a change of 1.63 eV, against a bar of 0.50 and 1.60 for predicting no change"}}, "known_limit": "Against 12 measured cases on GaN and SiC, ten of this method's conduction edges were within about 0.8 eV, as often high as low. MgO's was about 3 eV too low, and that of an oxide of Al and Ti 1.5 eV too high. So a change in the barrier for electrons between insulators was no better than predicting none. Where our DFT code holds a lanthanide's 4f shell in the core, it uses pslibrary's PAW files with an added f projector. That projector was set by agreement with VASP, so a repeat in VASP isn't wholly independent.", "caveats": ["The learned potential treated Tm as Lu. DFT has Tm with its 4f shell in the core, so the edges leave out any 4f levels.", "By our own rule, a cell is partly crystallised if its cations' strongest Bragg peak is over half a perfect crystal's. Glassy ones have 0.15 to 0.4 of it, and some lie between.", "The hybrid's gaps of these glasses can miss those of real films by about 2 eV either way. Silica's is 9.9 eV against a measured 8.9 (Afanas'ev and Stesmans, 2000), and MgO's barriers on GaN are 2.3 eV for holes and 0.1 for electrons, against a measured 1.2 and 2.8 (Supardan and colleagues, 2019)."], "quench_ps": 13.8, "partly_crystallised": false, "strongest_bragg_peak_of_the_cations": 0.412, "barriers_ev": {"electrons": 1.396, "holes": -0.187}, "r2scan_gap_at_one_k_point_ev": 1.429, "largest_force_left_ev_angstrom": 0.102, "structure_from_learned_potential": {"lattice_angstrom": [[9.567, 5.524, 0.0], [-9.567, 5.524, 0.0], [0.0, 0.0, 47.125]], "sites_fractional": [["Ga", 0.9983, 0.5016, 0.5963], ["Ga", 0.1649, 0.8331, 0.5938], ["Ga", 0.9962, 0.0018, 0.5948], ["Ga", 0.1645, 0.3337, 0.5971], ["Ga", 0.3314, 0.6677, 0.5964], ["Ga", 0.3315, 0.1697, 0.5962], ["Ga", 0.4951, 0.4989, 0.5947], ["Ga", 0.6639, 0.8319, 0.5955], ["Ga", 0.4952, 0.9998, 0.5936], ["Ga", 0.6645, 0.3304, 0.5972], ["Ga", 0.8302, 0.6673, 0.5947], ["Ga", 0.8345, 0.1706, 0.5939], ["N", 0.1647, 0.667, 0.5815], ["N", 0.3301, 0.0018, 0.5814], ["N", 0.164, 0.1669, 0.5819], ["N", 0.3301, 0.5002, 0.5819], ["N", 0.4981, 0.8339, 0.5815], ["N", 0.4997, 0.3338, 0.5821], ["N", 0.6637, 0.6656, 0.5817], ["N", 0.8304, 0.0008, 0.5816], ["N", 0.6648, 0.1661, 0.5818], ["N", 0.8295, 0.4996, 0.5823], ["N", 0.9971, 0.8342, 0.5821], ["N", 1.0, 0.336, 0.5816], ["Ga", 0.1666, 0.6661, 0.5403], ["Ga", 0.3329, 0.0007, 0.54], ["Ga", 0.1667, 0.1673, 0.5406], ["Ga", 0.3325, 0.4999, 0.5406], ["Ga", 0.4995, 0.8329, 0.5403], ["Ga", 0.5003, 0.3334, 0.5406], ["Ga", 0.6661, 0.6663, 0.5402], ["Ga", 0.8329, 0.0, 0.5401], ["Ga", 0.6666, 0.1671, 0.5402], ["Ga", 0.8328, 0.4995, 0.5407], ["Ga", 0.9995, 0.8335, 0.5401], ["Ga", 0.0009, 0.3342, 0.5404], ["N", 0.0, 0.5, 0.5267], ["N", 0.1667, 0.8333, 0.5267], ["N", 0.0, 0.0, 0.5267], ["N", 0.1667, 0.3333, 0.5267], ["N", 0.3333, 0.6667, 0.5267], ["N", 0.3333, 0.1667, 0.5267], ["N", 0.5, 0.5, 0.5267], ["N", 0.6667, 0.8333, 0.5267], ["N", 0.5, 0.0, 0.5267], ["N", 0.6667, 0.3333, 0.5267], ["N", 0.8333, 0.6667, 0.5267], ["N", 0.8333, 0.1667, 0.5267], ["Ga", 0.0, 0.5, 0.4852], ["Ga", 0.1667, 0.8333, 0.4852], ["Ga", 0.0, 0.0, 0.4852], ["Ga", 0.1667, 0.3333, 0.4852], ["Ga", 0.3333, 0.6667, 0.4852], ["Ga", 0.3333, 0.1667, 0.4852], ["Ga", 0.5, 0.5, 0.4852], ["Ga", 0.6667, 0.8333, 0.4852], ["Ga", 0.5, 0.0, 0.4852], ["Ga", 0.6667, 0.3333, 0.4852], ["Ga", 0.8333, 0.6667, 0.4852], ["Ga", 0.8333, 0.1667, 0.4852], ["N", 0.1667, 0.6667, 0.4716], ["N", 0.3333, 1.0, 0.4716], ["N", 0.1667, 0.1667, 0.4716], ["N", 0.3333, 0.5, 0.4716], ["N", 0.5, 0.8333, 0.4716], ["N", 0.5, 0.3333, 0.4716], ["N", 0.6667, 0.6667, 0.4716], ["N", 0.8333, 1.0, 0.4716], ["N", 0.6667, 0.1667, 0.4716], ["N", 0.8333, 0.5, 0.4716], ["N", 0.0, 0.8333, 0.4716], ["N", 1.0, 0.3333, 0.4716], ["Ga", 0.1667, 0.6667, 0.4301], ["Ga", 0.3333, 1.0, 0.4301], ["Ga", 0.1667, 0.1667, 0.4301], ["Ga", 0.3333, 0.5, 0.4301], ["Ga", 0.5, 0.8333, 0.4301], ["Ga", 0.5, 0.3333, 0.4301], ["Ga", 0.6667, 0.6667, 0.4301], ["Ga", 0.8333, 1.0, 0.4301], ["Ga", 0.6667, 0.1667, 0.4301], ["Ga", 0.8333, 0.5, 0.4301], ["Ga", 0.0, 0.8333, 0.4301], ["Ga", 1.0, 0.3333, 0.4301], ["N", 0.0, 0.5, 0.4165], ["N", 0.1667, 0.8333, 0.4165], ["N", 0.0, 0.0, 0.4165], ["N", 0.1667, 0.3333, 0.4165], ["N", 0.3333, 0.6667, 0.4165], ["N", 0.3333, 0.1667, 0.4165], ["N", 0.5, 0.5, 0.4165], ["N", 0.6667, 0.8333, 0.4165], ["N", 0.5, 0.0, 0.4165], ["N", 0.6667, 0.3333, 0.4165], ["N", 0.8333, 0.6667, 0.4165], ["N", 0.8333, 0.1667, 0.4165], ["Ga", 0.0, 0.5, 0.3749], ["Ga", 0.1667, 0.8333, 0.3749], ["Ga", 0.0, 0.0, 0.3749], ["Ga", 0.1667, 0.3333, 0.3749], ["Ga", 0.3333, 0.6667, 0.3749], ["Ga", 0.3333, 0.1667, 0.3749], ["Ga", 0.5, 0.5, 0.3749], ["Ga", 0.6667, 0.8333, 0.3749], ["Ga", 0.5, 0.0, 0.3749], ["Ga", 0.6667, 0.3333, 0.3749], ["Ga", 0.8333, 0.6667, 0.3749], ["Ga", 0.8333, 0.1667, 0.3749], ["N", 0.1667, 0.6667, 0.3614], ["N", 0.3333, 1.0, 0.3614], ["N", 0.1667, 0.1667, 0.3614], ["N", 0.3333, 0.5, 0.3614], ["N", 0.5, 0.8333, 0.3614], ["N", 0.5, 0.3333, 0.3614], ["N", 0.6667, 0.6667, 0.3614], ["N", 0.8333, 1.0, 0.3614], ["N", 0.6667, 0.1667, 0.3614], ["N", 0.8333, 0.5, 0.3614], ["N", 0.0, 0.8333, 0.3614], ["N", 1.0, 0.3333, 0.3614], ["H", 0.3333, 1.0, 0.3397], ["H", 0.1667, 0.1667, 0.3397], ["H", 0.3333, 0.5, 0.3397], ["H", 0.5, 0.8333, 0.3397], ["H", 0.6667, 0.6667, 0.3397], ["H", 0.6667, 0.1667, 0.3397], ["H", 0.8333, 0.5, 0.3397], ["H", 0.0, 0.8333, 0.3397], ["H", 1.0, 0.3333, 0.3397], ["Ga", 0.9956, 0.5014, 0.9994], ["Ga", 0.1687, 0.8353, 0.0082], ["Ga", 0.0002, 0.0053, 0.0066], ["Ga", 0.1662, 0.34, 0.9976], ["Ga", 0.3369, 0.6694, 0.9988], ["Ga", 0.3261, 0.1622, 0.0005], ["Ga", 0.4985, 0.5014, 0.9985], ["Ga", 0.666, 0.8313, 0.0005], ["Ga", 0.5032, 0.0028, 0.0007], ["Ga", 0.6618, 0.3316, 0.0007], ["Ga", 0.8277, 0.6653, 0.9998], ["Ga", 0.8322, 0.172, 0.9981], ["N", 0.1659, 0.6668, 0.014], ["N", 0.3353, 0.0009, 0.015], ["N", 0.1642, 0.1727, 0.014], ["N", 0.3328, 0.5014, 0.0131], ["N", 0.5019, 0.8356, 0.0143], ["N", 0.4943, 0.3319, 0.0132], ["N", 0.6642, 0.6652, 0.0142], ["N", 0.8321, 0.0034, 0.013], ["N", 0.6679, 0.1695, 0.0143], ["N", 0.8291, 0.5007, 0.0139], ["N", 0.9988, 0.8352, 0.0132], ["N", 0.9994, 0.3362, 0.0132], ["Ga", 0.1669, 0.664, 0.0559], ["Ga", 0.3362, 0.0022, 0.0565], ["Ga", 0.1683, 0.17, 0.0558], ["Ga", 0.3336, 0.4999, 0.0544], ["Ga", 0.4998, 0.8332, 0.0551], ["Ga", 0.5001, 0.3343, 0.0547], ["Ga", 0.6653, 0.6656, 0.0552], ["Ga", 0.8309, 0.0008, 0.0555], ["Ga", 0.6675, 0.1675, 0.0552], ["Ga", 0.8328, 0.4994, 0.055], ["Ga", 0.9979, 0.832, 0.0567], ["Ga", 0.0002, 0.3333, 0.0544], ["N", 0.0, 0.5, 0.0687], ["N", 0.1667, 0.8333, 0.0687], ["N", 0.0, 0.0, 0.0687], ["N", 0.1667, 0.3333, 0.0687], ["N", 0.3333, 0.6667, 0.0687], ["N", 0.3333, 0.1667, 0.0687], ["N", 0.5, 0.5, 0.0687], ["N", 0.6667, 0.8333, 0.0687], ["N", 0.5, 0.0, 0.0687], ["N", 0.6667, 0.3333, 0.0687], ["N", 0.8333, 0.6667, 0.0687], ["N", 0.8333, 0.1667, 0.0687], ["Ga", 0.0, 0.5, 0.1102], ["Ga", 0.1667, 0.8333, 0.1102], ["Ga", 0.0, 0.0, 0.1102], ["Ga", 0.1667, 0.3333, 0.1102], ["Ga", 0.3333, 0.6667, 0.1102], ["Ga", 0.3333, 0.1667, 0.1102], ["Ga", 0.5, 0.5, 0.1102], ["Ga", 0.6667, 0.8333, 0.1102], ["Ga", 0.5, 0.0, 0.1102], ["Ga", 0.6667, 0.3333, 0.1102], ["Ga", 0.8333, 0.6667, 0.1102], ["Ga", 0.8333, 0.1667, 0.1102], ["N", 0.1667, 0.6667, 0.1238], ["N", 0.3333, 1.0, 0.1238], ["N", 0.1667, 0.1667, 0.1238], ["N", 0.3333, 0.5, 0.1238], ["N", 0.5, 0.8333, 0.1238], ["N", 0.5, 0.3333, 0.1238], ["N", 0.6667, 0.6667, 0.1238], ["N", 0.8333, 1.0, 0.1238], ["N", 0.6667, 0.1667, 0.1238], ["N", 0.8333, 0.5, 0.1238], ["N", 0.0, 0.8333, 0.1238], ["N", 1.0, 0.3333, 0.1238], ["Ga", 0.1667, 0.6667, 0.1653], ["Ga", 0.3333, 1.0, 0.1653], ["Ga", 0.1667, 0.1667, 0.1653], ["Ga", 0.3333, 0.5, 0.1653], ["Ga", 0.5, 0.8333, 0.1653], ["Ga", 0.5, 0.3333, 0.1653], ["Ga", 0.6667, 0.6667, 0.1653], ["Ga", 0.8333, 1.0, 0.1653], ["Ga", 0.6667, 0.1667, 0.1653], ["Ga", 0.8333, 0.5, 0.1653], ["Ga", 0.0, 0.8333, 0.1653], ["Ga", 1.0, 0.3333, 0.1653], ["N", 0.0, 0.5, 0.1789], ["N", 0.1667, 0.8333, 0.1789], ["N", 0.0, 0.0, 0.1789], ["N", 0.1667, 0.3333, 0.1789], ["N", 0.3333, 0.6667, 0.1789], ["N", 0.3333, 0.1667, 0.1789], ["N", 0.5, 0.5, 0.1789], ["N", 0.6667, 0.8333, 0.1789], ["N", 0.5, 0.0, 0.1789], ["N", 0.6667, 0.3333, 0.1789], ["N", 0.8333, 0.6667, 0.1789], ["N", 0.8333, 0.1667, 0.1789], ["Ga", 0.0, 0.5, 0.2205], ["Ga", 0.1667, 0.8333, 0.2205], ["Ga", 0.0, 0.0, 0.2205], ["Ga", 0.1667, 0.3333, 0.2205], ["Ga", 0.3333, 0.6667, 0.2205], ["Ga", 0.3333, 0.1667, 0.2205], ["Ga", 0.5, 0.5, 0.2205], ["Ga", 0.6667, 0.8333, 0.2205], ["Ga", 0.5, 0.0, 0.2205], ["Ga", 0.6667, 0.3333, 0.2205], ["Ga", 0.8333, 0.6667, 0.2205], ["Ga", 0.8333, 0.1667, 0.2205], ["N", 0.1667, 0.6667, 0.234], ["N", 0.3333, 1.0, 0.234], ["N", 0.1667, 0.1667, 0.234], ["N", 0.3333, 0.5, 0.234], ["N", 0.5, 0.8333, 0.234], ["N", 0.5, 0.3333, 0.234], ["N", 0.6667, 0.6667, 0.234], ["N", 0.8333, 1.0, 0.234], ["N", 0.6667, 0.1667, 0.234], ["N", 0.8333, 0.5, 0.234], ["N", 0.0, 0.8333, 0.234], ["N", 1.0, 0.3333, 0.234], ["H", 0.3333, 1.0, 0.2557], ["H", 0.1667, 0.1667, 0.2557], ["H", 0.3333, 0.5, 0.2557], ["H", 0.5, 0.8333, 0.2557], ["H", 0.6667, 0.6667, 0.2557], ["H", 0.6667, 0.1667, 0.2557], ["H", 0.8333, 0.5, 0.2557], ["H", 0.0, 0.8333, 0.2557], ["H", 1.0, 0.3333, 0.2557], ["N", 0.101, 0.9525, 0.7994], ["Sc", 0.439, 0.5561, 0.7195], ["Tm", 0.1778, 0.6949, 0.9408], ["O", 0.8111, 0.9952, 0.6826], ["O", 0.5014, 0.8536, 0.6839], ["O", 0.9851, 0.9969, 0.6354], ["O", 0.6801, 0.2019, 0.7954], ["O", 0.0253, 0.9715, 0.8575], ["O", 0.9245, 0.3254, 0.8546], ["N", 0.1474, 0.1576, 0.6865], ["N", 0.3248, 0.9911, 0.6857], ["Sc", 0.6683, 0.6477, 0.8135], ["O", 0.9978, 0.6393, 0.8682], ["Tm", 0.2916, 0.6114, 0.7731], ["O", 0.1446, 0.1253, 0.7467], ["O", 0.7668, 0.5693, 0.9061], ["O", 0.2308, 0.2671, 0.8457], ["O", 0.8257, 0.5025, 0.6869], ["O", 0.3261, 0.7983, 0.7968], ["Tm", 0.4439, 0.2829, 0.9408], ["Sc", 0.4956, 0.6707, 0.6568], ["O", 0.2938, 0.9493, 0.7446], ["N", 0.6795, 0.9659, 0.842], ["O", 0.8279, 0.6762, 0.636], ["Sc", 0.4213, 0.9847, 0.888], ["Tm", 0.3118, 0.3021, 0.7674], ["N", 0.3357, 0.6781, 0.6364], ["Tm", 0.8934, 0.5997, 0.7674], ["O", 0.8302, 0.3474, 0.9152], ["Sc", 0.972, 0.956, 0.7688], ["O", 0.5106, 0.1915, 0.9085], ["O", 0.6528, 0.2898, 0.8498], ["O", 0.6477, 0.3272, 0.9608], ["Sc", 0.3656, 0.4699, 0.8307], ["O", 0.4842, 0.6597, 0.8094], ["N", 0.8019, 0.4065, 0.7426], ["Sc", 0.3259, 0.8359, 0.6571], ["Tm", 0.831, 0.4324, 0.8749], ["O", 0.795, 0.845, 0.904], ["N", 0.9886, 0.3309, 0.6913], ["O", 0.4565, 0.7247, 0.7397], ["O", 0.6424, 0.6905, 0.6926], ["O", 0.1535, 0.6652, 0.6878], ["O", 0.6076, 0.0448, 0.7289], ["Sc", 0.0754, 0.2318, 0.7197], ["O", 0.4973, 0.4946, 0.959], ["O", 0.5091, 0.4426, 0.7423], ["O", 0.7919, 0.8268, 0.7903], ["O", 0.8701, 0.0739, 0.7432], ["Tm", 0.6818, 0.8991, 0.7189], ["O", 0.8351, 0.1919, 0.9594], ["Sc", 0.475, 0.1616, 0.6586], ["O", 0.1609, 0.5331, 0.9127], ["Tm", 0.9082, 0.7744, 0.878], ["Tm", 0.3396, 0.5083, 0.9303], ["O", 0.0014, 0.8513, 0.6824], ["O", 0.2286, 0.5159, 0.8481], ["Tm", 0.0017, 0.503, 0.7161], ["Tm", 0.1538, 0.9771, 0.7159], ["O", 0.742, 0.5249, 0.7987], ["O", 0.8208, 0.6658, 0.9611], ["Sc", 0.9975, 0.1692, 0.6592], ["Tm", 0.6598, 0.9947, 0.653], ["Sc", 0.6488, 0.4162, 0.7191], ["O", 0.0976, 0.6205, 0.762], ["Tm", 0.8676, 0.9537, 0.8283], ["O", 0.2391, 0.4111, 0.7957], ["O", 0.1628, 0.3552, 0.9587], ["N", 0.3431, 0.6868, 0.9597], ["N", 0.993, 0.5032, 0.6362], ["N", 0.992, 0.5202, 0.9601], ["O", 0.5381, 0.4594, 0.8391], ["O", 0.1637, 0.8392, 0.6343], ["N", 0.3293, 0.172, 0.6364], ["O", 0.8357, 0.1743, 0.635], ["Sc", 0.2026, 0.0741, 0.8344], ["N", 0.6623, 0.3154, 0.6379], ["Sc", 0.3162, 0.325, 0.6606], ["Tm", 0.6603, 0.4899, 0.6553], ["O", 0.2514, 0.8291, 0.9059], ["Sc", 0.6352, 0.8625, 0.8831], ["Sc", 0.4099, 0.9192, 0.717], ["O", 0.5199, 0.6962, 0.9128], ["Sc", 0.6609, 0.1613, 0.9328], ["N", 0.6674, 0.8276, 0.6355], ["Sc", 0.1591, 0.008, 0.6548], ["Sc", 0.5975, 0.3264, 0.8107], ["Sc", 0.7596, 0.1723, 0.8319], ["Sc", 0.8096, 0.4958, 0.9416], ["O", 0.2382, 0.4254, 0.7383], ["O", 0.3512, 0.0783, 0.8592], ["O", 0.5177, 0.3368, 0.6857], ["Sc", 0.8243, 0.8366, 0.6616], ["O", 0.4849, 0.0014, 0.6344], ["Tm", 0.7623, 0.1928, 0.7556], ["N", 0.1594, 0.3246, 0.6372], ["Tm", 0.1955, 0.6535, 0.8736], ["Tm", 0.1679, 0.5025, 0.659], ["Tm", 0.9985, 0.6761, 0.6599], ["Sc", 0.4838, 0.8343, 0.8241], ["Sc", 0.9967, 0.3602, 0.9392], ["O", 0.9922, 0.8081, 0.7474], ["O", 0.7583, 0.745, 0.848], ["Sc", 0.5259, 0.8492, 0.9425], ["O", 0.289, 0.1258, 0.9636], ["N", 0.5958, 0.9875, 0.9079], ["Sc", 0.0811, 0.3192, 0.8341], ["O", 0.5238, 0.0145, 0.9624], ["O", 0.3819, 0.3633, 0.9065], ["O", 0.4933, 0.4999, 0.6355], ["O", 0.3473, 0.5059, 0.6823], ["O", 0.4078, 0.8156, 0.8625], ["Sc", 0.6936, 0.6978, 0.932], ["Tm", 0.4569, 0.2919, 0.8724], ["Sc", 0.1929, 0.8533, 0.7785], ["O", 0.9272, 0.1614, 0.8124], ["O", 0.4003, 0.2421, 0.7996], ["O", 0.6732, 0.8243, 0.962], ["Sc", 0.8445, 0.3437, 0.6568]]}, "structure_after_r2scan": {"lattice_angstrom": [[9.567, 5.524, 0.0], [-9.567, 5.524, 0.0], [0.0, 0.0, 47.125]], "sites_fractional": [["Ga", 0.0002, 0.4998, 0.5964], ["Ga", 0.1673, 0.8316, 0.594], ["Ga", 0.9985, 0.0003, 0.5944], ["Ga", 0.1669, 0.332, 0.5968], ["Ga", 0.3342, 0.6668, 0.5963], ["Ga", 0.3341, 0.1682, 0.5958], ["Ga", 0.498, 0.4975, 0.5946], ["Ga", 0.6665, 0.831, 0.5953], ["Ga", 0.4979, 0.9986, 0.5937], ["Ga", 0.6671, 0.33, 0.5975], ["Ga", 0.8321, 0.6654, 0.5952], ["Ga", 0.8364, 0.1693, 0.5938], ["N", 0.1669, 0.6659, 0.5815], ["N", 0.3322, 0.9999, 0.5814], ["N", 0.1661, 0.1652, 0.5815], ["N", 0.3329, 0.4992, 0.5818], ["N", 0.5007, 0.8334, 0.5813], ["N", 0.5021, 0.3328, 0.5819], ["N", 0.6664, 0.6645, 0.5816], ["N", 0.833, 0.0003, 0.5814], ["N", 0.6669, 0.1653, 0.5817], ["N", 0.832, 0.499, 0.5822], ["N", 0.9992, 0.8324, 0.5821], ["N", 0.0019, 0.3345, 0.5815], ["Ga", 0.1668, 0.666, 0.5404], ["Ga", 0.3332, 0.0004, 0.5401], ["Ga", 0.167, 0.1672, 0.5405], ["Ga", 0.3329, 0.4998, 0.5406], ["Ga", 0.4998, 0.8329, 0.5403], ["Ga", 0.5007, 0.3333, 0.5407], ["Ga", 0.6665, 0.6662, 0.5403], ["Ga", 0.8331, 0.0001, 0.5401], ["Ga", 0.6668, 0.1671, 0.5403], ["Ga", 0.833, 0.4995, 0.5409], ["Ga", 0.9997, 0.8331, 0.5403], ["Ga", 0.0011, 0.3341, 0.5404], ["N", 0.0, 0.5, 0.5267], ["N", 0.1667, 0.8333, 0.5267], ["N", 0.0, 0.0, 0.5267], ["N", 0.1667, 0.3333, 0.5267], ["N", 0.3333, 0.6667, 0.5267], ["N", 0.3333, 0.1667, 0.5267], ["N", 0.5, 0.5, 0.5267], ["N", 0.6667, 0.8333, 0.5267], ["N", 0.5, 0.0, 0.5267], ["N", 0.6667, 0.3333, 0.5267], ["N", 0.8333, 0.6667, 0.5267], ["N", 0.8333, 0.1667, 0.5267], ["Ga", 0.0, 0.5, 0.4852], ["Ga", 0.1667, 0.8333, 0.4852], ["Ga", 0.0, 0.0, 0.4852], ["Ga", 0.1667, 0.3333, 0.4852], ["Ga", 0.3333, 0.6667, 0.4852], ["Ga", 0.3333, 0.1667, 0.4852], ["Ga", 0.5, 0.5, 0.4852], ["Ga", 0.6667, 0.8333, 0.4852], ["Ga", 0.5, 0.0, 0.4852], ["Ga", 0.6667, 0.3333, 0.4852], ["Ga", 0.8333, 0.6667, 0.4852], ["Ga", 0.8333, 0.1667, 0.4852], ["N", 0.1667, 0.6667, 0.4716], ["N", 0.3333, 1.0, 0.4716], ["N", 0.1667, 0.1667, 0.4716], ["N", 0.3333, 0.5, 0.4716], ["N", 0.5, 0.8333, 0.4716], ["N", 0.5, 0.3333, 0.4716], ["N", 0.6667, 0.6667, 0.4716], ["N", 0.8333, 1.0, 0.4716], ["N", 0.6667, 0.1667, 0.4716], ["N", 0.8333, 0.5, 0.4716], ["N", 0.0, 0.8333, 0.4716], ["N", 1.0, 0.3333, 0.4716], ["Ga", 0.1667, 0.6667, 0.4301], ["Ga", 0.3333, 1.0, 0.4301], ["Ga", 0.1667, 0.1667, 0.4301], ["Ga", 0.3333, 0.5, 0.4301], ["Ga", 0.5, 0.8333, 0.4301], ["Ga", 0.5, 0.3333, 0.4301], ["Ga", 0.6667, 0.6667, 0.4301], ["Ga", 0.8333, 1.0, 0.4301], ["Ga", 0.6667, 0.1667, 0.4301], ["Ga", 0.8333, 0.5, 0.4301], ["Ga", 0.0, 0.8333, 0.4301], ["Ga", 1.0, 0.3333, 0.4301], ["N", 0.0, 0.5, 0.4165], ["N", 0.1667, 0.8333, 0.4165], ["N", 0.0, 0.0, 0.4165], ["N", 0.1667, 0.3333, 0.4165], ["N", 0.3333, 0.6667, 0.4165], ["N", 0.3333, 0.1667, 0.4165], ["N", 0.5, 0.5, 0.4165], ["N", 0.6667, 0.8333, 0.4165], ["N", 0.5, 0.0, 0.4165], ["N", 0.6667, 0.3333, 0.4165], ["N", 0.8333, 0.6667, 0.4165], ["N", 0.8333, 0.1667, 0.4165], ["Ga", 0.0, 0.5, 0.3749], ["Ga", 0.1667, 0.8333, 0.3749], ["Ga", 0.0, 0.0, 0.3749], ["Ga", 0.1667, 0.3333, 0.3749], ["Ga", 0.3333, 0.6667, 0.3749], ["Ga", 0.3333, 0.1667, 0.3749], ["Ga", 0.5, 0.5, 0.3749], ["Ga", 0.6667, 0.8333, 0.3749], ["Ga", 0.5, 0.0, 0.3749], ["Ga", 0.6667, 0.3333, 0.3749], ["Ga", 0.8333, 0.6667, 0.3749], ["Ga", 0.8333, 0.1667, 0.3749], ["N", 0.1667, 0.6667, 0.3614], ["N", 0.3333, 1.0, 0.3614], ["N", 0.1667, 0.1667, 0.3614], ["N", 0.3333, 0.5, 0.3614], ["N", 0.5, 0.8333, 0.3614], ["N", 0.5, 0.3333, 0.3614], ["N", 0.6667, 0.6667, 0.3614], ["N", 0.8333, 1.0, 0.3614], ["N", 0.6667, 0.1667, 0.3614], ["N", 0.8333, 0.5, 0.3614], ["N", 0.0, 0.8333, 0.3614], ["N", 1.0, 0.3333, 0.3614], ["H", 0.3333, 1.0, 0.3397], ["H", 0.1667, 0.1667, 0.3397], ["H", 0.3333, 0.5, 0.3397], ["H", 0.5, 0.8333, 0.3397], ["H", 0.6667, 0.6667, 0.3397], ["H", 0.6667, 0.1667, 0.3397], ["H", 0.8333, 0.5, 0.3397], ["H", 0.0, 0.8333, 0.3397], ["H", 1.0, 0.3333, 0.3397], ["Ga", 0.997, 0.5006, 0.9988], ["Ga", 0.1697, 0.8354, 0.0082], ["Ga", 0.0011, 0.0047, 0.0059], ["Ga", 0.1675, 0.3393, 0.9974], ["Ga", 0.3383, 0.669, 0.9979], ["Ga", 0.3256, 0.1598, 0.0008], ["Ga", 0.4993, 0.5002, 0.9982], ["Ga", 0.6673, 0.8304, 1.0], ["Ga", 0.5053, 0.0016, 0.0], ["Ga", 0.6632, 0.3304, 0.0005], ["Ga", 0.8282, 0.6636, 0.9993], ["Ga", 0.8338, 0.1711, 0.9979], ["N", 0.1672, 0.6667, 0.0137], ["N", 0.3374, 0.9999, 0.015], ["N", 0.1648, 0.1717, 0.0141], ["N", 0.3341, 0.501, 0.013], ["N", 0.5032, 0.8345, 0.014], ["N", 0.4953, 0.3305, 0.0131], ["N", 0.6653, 0.6643, 0.014], ["N", 0.8331, 0.0023, 0.0129], ["N", 0.6693, 0.1686, 0.0141], ["N", 0.8304, 0.4998, 0.0137], ["N", 0.999, 0.8342, 0.0131], ["N", 0.0007, 0.3356, 0.013], ["Ga", 0.1671, 0.6637, 0.0555], ["Ga", 0.3367, 0.0022, 0.0563], ["Ga", 0.168, 0.17, 0.0556], ["Ga", 0.3337, 0.5, 0.0541], ["Ga", 0.4999, 0.833, 0.0547], ["Ga", 0.5003, 0.3343, 0.0545], ["Ga", 0.6653, 0.6656, 0.0548], ["Ga", 0.831, 0.0008, 0.0552], ["Ga", 0.6676, 0.1674, 0.0549], ["Ga", 0.8329, 0.4993, 0.0548], ["Ga", 0.9977, 0.8319, 0.0564], ["Ga", 0.0003, 0.3333, 0.0541], ["N", 0.0, 0.5, 0.0687], ["N", 0.1667, 0.8333, 0.0687], ["N", 0.0, 0.0, 0.0687], ["N", 0.1667, 0.3333, 0.0687], ["N", 0.3333, 0.6667, 0.0687], ["N", 0.3333, 0.1667, 0.0687], ["N", 0.5, 0.5, 0.0687], ["N", 0.6667, 0.8333, 0.0687], ["N", 0.5, 0.0, 0.0687], ["N", 0.6667, 0.3333, 0.0687], ["N", 0.8333, 0.6667, 0.0687], ["N", 0.8333, 0.1667, 0.0687], ["Ga", 0.0, 0.5, 0.1102], ["Ga", 0.1667, 0.8333, 0.1102], ["Ga", 0.0, 0.0, 0.1102], ["Ga", 0.1667, 0.3333, 0.1102], ["Ga", 0.3333, 0.6667, 0.1102], ["Ga", 0.3333, 0.1667, 0.1102], ["Ga", 0.5, 0.5, 0.1102], ["Ga", 0.6667, 0.8333, 0.1102], ["Ga", 0.5, 0.0, 0.1102], ["Ga", 0.6667, 0.3333, 0.1102], ["Ga", 0.8333, 0.6667, 0.1102], ["Ga", 0.8333, 0.1667, 0.1102], ["N", 0.1667, 0.6667, 0.1238], ["N", 0.3333, 1.0, 0.1238], ["N", 0.1667, 0.1667, 0.1238], ["N", 0.3333, 0.5, 0.1238], ["N", 0.5, 0.8333, 0.1238], ["N", 0.5, 0.3333, 0.1238], ["N", 0.6667, 0.6667, 0.1238], ["N", 0.8333, 1.0, 0.1238], ["N", 0.6667, 0.1667, 0.1238], ["N", 0.8333, 0.5, 0.1238], ["N", 0.0, 0.8333, 0.1238], ["N", 1.0, 0.3333, 0.1238], ["Ga", 0.1667, 0.6667, 0.1653], ["Ga", 0.3333, 1.0, 0.1653], ["Ga", 0.1667, 0.1667, 0.1653], ["Ga", 0.3333, 0.5, 0.1653], ["Ga", 0.5, 0.8333, 0.1653], ["Ga", 0.5, 0.3333, 0.1653], ["Ga", 0.6667, 0.6667, 0.1653], ["Ga", 0.8333, 1.0, 0.1653], ["Ga", 0.6667, 0.1667, 0.1653], ["Ga", 0.8333, 0.5, 0.1653], ["Ga", 0.0, 0.8333, 0.1653], ["Ga", 1.0, 0.3333, 0.1653], ["N", 0.0, 0.5, 0.1789], ["N", 0.1667, 0.8333, 0.1789], ["N", 0.0, 0.0, 0.1789], ["N", 0.1667, 0.3333, 0.1789], ["N", 0.3333, 0.6667, 0.1789], ["N", 0.3333, 0.1667, 0.1789], ["N", 0.5, 0.5, 0.1789], ["N", 0.6667, 0.8333, 0.1789], ["N", 0.5, 0.0, 0.1789], ["N", 0.6667, 0.3333, 0.1789], ["N", 0.8333, 0.6667, 0.1789], ["N", 0.8333, 0.1667, 0.1789], ["Ga", 0.0, 0.5, 0.2205], ["Ga", 0.1667, 0.8333, 0.2205], ["Ga", 0.0, 0.0, 0.2205], ["Ga", 0.1667, 0.3333, 0.2205], ["Ga", 0.3333, 0.6667, 0.2205], ["Ga", 0.3333, 0.1667, 0.2205], ["Ga", 0.5, 0.5, 0.2205], ["Ga", 0.6667, 0.8333, 0.2205], ["Ga", 0.5, 0.0, 0.2205], ["Ga", 0.6667, 0.3333, 0.2205], ["Ga", 0.8333, 0.6667, 0.2205], ["Ga", 0.8333, 0.1667, 0.2205], ["N", 0.1667, 0.6667, 0.234], ["N", 0.3333, 1.0, 0.234], ["N", 0.1667, 0.1667, 0.234], ["N", 0.3333, 0.5, 0.234], ["N", 0.5, 0.8333, 0.234], ["N", 0.5, 0.3333, 0.234], ["N", 0.6667, 0.6667, 0.234], ["N", 0.8333, 1.0, 0.234], ["N", 0.6667, 0.1667, 0.234], ["N", 0.8333, 0.5, 0.234], ["N", 0.0, 0.8333, 0.234], ["N", 1.0, 0.3333, 0.234], ["H", 0.3333, 1.0, 0.2557], ["H", 0.1667, 0.1667, 0.2557], ["H", 0.3333, 0.5, 0.2557], ["H", 0.5, 0.8333, 0.2557], ["H", 0.6667, 0.6667, 0.2557], ["H", 0.6667, 0.1667, 0.2557], ["H", 0.8333, 0.5, 0.2557], ["H", 0.0, 0.8333, 0.2557], ["H", 1.0, 0.3333, 0.2557], ["N", 0.1217, 0.9542, 0.7975], ["Sc", 0.4544, 0.5446, 0.7186], ["Tm", 0.179, 0.6896, 0.9391], ["O", 0.817, 0.9893, 0.6827], ["O", 0.5071, 0.8485, 0.6842], ["O", 0.99, 0.9936, 0.6347], ["O", 0.6602, 0.1959, 0.7966], ["O", 0.0268, 0.9664, 0.8548], ["O", 0.9253, 0.3287, 0.8511], ["N", 0.1532, 0.1519, 0.6853], ["N", 0.3387, 0.9904, 0.6857], ["Sc", 0.6708, 0.6468, 0.8148], ["O", 0.0041, 0.6394, 0.8662], ["Tm", 0.3092, 0.6087, 0.7724], ["O", 0.1515, 0.1152, 0.7449], ["O", 0.7696, 0.5634, 0.9052], ["O", 0.1893, 0.2512, 0.8402], ["O", 0.8331, 0.4923, 0.6882], ["O", 0.346, 0.7992, 0.7949], ["Tm", 0.4448, 0.2757, 0.9417], ["Sc", 0.5014, 0.6686, 0.6563], ["O", 0.303, 0.9411, 0.7439], ["N", 0.6796, 0.9651, 0.8411], ["O", 0.8327, 0.6717, 0.6361], ["Sc", 0.4235, 0.9789, 0.8866], ["Tm", 0.3152, 0.2941, 0.7651], ["N", 0.342, 0.677, 0.6361], ["Tm", 0.9026, 0.5891, 0.7697], ["O", 0.8354, 0.3436, 0.9148], ["Sc", 0.9824, 0.9437, 0.7682], ["O", 0.5163, 0.1864, 0.9093], ["O", 0.6564, 0.2917, 0.8509], ["O", 0.6505, 0.3241, 0.9609], ["Sc", 0.3583, 0.4403, 0.8271], ["O", 0.4835, 0.6425, 0.8071], ["N", 0.814, 0.3932, 0.745], ["Sc", 0.3319, 0.834, 0.6575], ["Tm", 0.8395, 0.4334, 0.8746], ["O", 0.8025, 0.8432, 0.9043], ["N", 0.9963, 0.324, 0.6904], ["O", 0.477, 0.7144, 0.739], ["O", 0.6543, 0.6771, 0.6895], ["O", 0.1578, 0.6592, 0.6877], ["O", 0.6239, 0.0406, 0.7318], ["Sc", 0.08, 0.2209, 0.7187], ["O", 0.4974, 0.4888, 0.959], ["O", 0.5219, 0.4284, 0.7422], ["O", 0.8019, 0.8245, 0.791], ["O", 0.8808, 0.0577, 0.743], ["Tm", 0.6946, 0.8962, 0.7205], ["O", 0.8393, 0.1882, 0.9593], ["Sc", 0.4821, 0.1609, 0.6581], ["O", 0.1633, 0.5256, 0.9115], ["Tm", 0.9147, 0.7773, 0.8768], ["Tm", 0.3435, 0.5038, 0.9299], ["O", 0.0088, 0.8494, 0.682], ["O", 0.2325, 0.5183, 0.8416], ["Tm", 0.008, 0.4927, 0.7168], ["Tm", 0.1629, 0.9677, 0.7155], ["O", 0.745, 0.5226, 0.8005], ["O", 0.8234, 0.6612, 0.9608], ["Sc", 0.0012, 0.1654, 0.6586], ["Tm", 0.665, 0.9932, 0.654], ["Sc", 0.6565, 0.3899, 0.7206], ["O", 0.1092, 0.6131, 0.7635], ["Tm", 0.8704, 0.9631, 0.8269], ["O", 0.233, 0.4009, 0.7914], ["O", 0.1662, 0.3519, 0.9586], ["N", 0.3455, 0.6836, 0.9588], ["N", 0.9978, 0.4988, 0.6361], ["N", 0.9941, 0.515, 0.9594], ["O", 0.5402, 0.46, 0.8412], ["O", 0.1679, 0.8351, 0.6345], ["N", 0.3346, 0.1683, 0.6358], ["O", 0.8404, 0.1722, 0.6346], ["Sc", 0.2068, 0.077, 0.8333], ["N", 0.6681, 0.3175, 0.6378], ["Sc", 0.3199, 0.3199, 0.6603], ["Tm", 0.6633, 0.4919, 0.658], ["O", 0.2546, 0.8233, 0.904], ["Sc", 0.6437, 0.8587, 0.8823], ["Sc", 0.4284, 0.9237, 0.7171], ["O", 0.5248, 0.6921, 0.9123], ["Sc", 0.6647, 0.156, 0.9323], ["N", 0.674, 0.8278, 0.635], ["Sc", 0.1618, 0.0052, 0.6542], ["Sc", 0.5952, 0.3288, 0.8121], ["Sc", 0.7485, 0.171, 0.832], ["Sc", 0.8116, 0.4902, 0.9412], ["O", 0.2537, 0.4158, 0.7359], ["O", 0.3577, 0.0863, 0.8593], ["O", 0.5224, 0.3272, 0.6866], ["Sc", 0.829, 0.8322, 0.6615], ["O", 0.4898, 0.999, 0.6342], ["Tm", 0.7787, 0.181, 0.7623], ["N", 0.1648, 0.3203, 0.6365], ["Tm", 0.2, 0.6443, 0.8715], ["Tm", 0.1757, 0.4993, 0.6595], ["Tm", 0.0033, 0.6715, 0.6609], ["Sc", 0.4859, 0.8186, 0.8239], ["Sc", 0.9998, 0.3543, 0.9387], ["O", 0.0015, 0.7937, 0.7478], ["O", 0.7571, 0.7562, 0.8487], ["Sc", 0.5293, 0.8453, 0.9416], ["O", 0.2858, 0.1178, 0.9641], ["N", 0.6009, 0.9841, 0.9068], ["Sc", 0.0742, 0.3301, 0.8261], ["O", 0.5281, 0.0108, 0.9619], ["O", 0.3859, 0.3575, 0.9071], ["O", 0.4998, 0.4983, 0.6349], ["O", 0.3579, 0.5033, 0.6815], ["O", 0.4104, 0.81, 0.862], ["Sc", 0.6988, 0.695, 0.9316], ["Tm", 0.4767, 0.2943, 0.8744], ["Sc", 0.2038, 0.8441, 0.7778], ["O", 0.9013, 0.167, 0.8046], ["O", 0.3943, 0.2644, 0.8037], ["O", 0.6764, 0.8221, 0.9616], ["Sc", 0.8486, 0.3409, 0.6567]]}, "definitions": "The barrier for holes is the channel's valence edge less the insulator's, and that for electrons is the insulator's conduction edge less the channel's. By our own rule, the glass's valence edge passes over one filled level for every 20 anions, which in oxides usually puts it 0.2 to 0.7 eV under the highest, and with nitrogen can put it further. Its conduction edge passes over up to as many empty levels that are spread over fewer than ten atoms.", "run_times": ["r²SCAN and HSE06 on the channel's crystal in our DFT code (4 atoms): 11 s on 16 vCPUs (Intel Xeon).", "melt, quench and vibrations of the glass with PET-MAD, 6 runs (106 atoms): 1,634 to 2,168 s each on 4 vCPUs (AMD EPYC).", "r²SCAN relaxation of the glass in our DFT code, 6 runs (106 atoms): 230 to 506 s each on 16 vCPUs (Intel Xeon).", "levels of the glass in our DFT code, once with HSE06 and twice with dielectric-dependent PBE0, 6 runs (106 atoms): 268 to 772 s each on 16 vCPUs (AMD EPYC, Intel Xeon).", "melt and quench of the insulator on the channel with PET-MAD, 10 runs (287 atoms): 569 to 1,670 s each on 16 vCPUs (AMD EPYC, Intel Xeon).", "r²SCAN relaxation of the stack in our DFT code, 10 runs (377 atoms): 504 to 1,562 s each on 16 vCPUs (Intel Xeon)."]}